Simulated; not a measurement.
{"formula": "Y2RuSn2", "space_group": "Ibam", "property": "Bader charges", "method": {"name": "r²SCAN, with Bader's analysis of the density", "program": "our DFT code", "known_error": "In our tests on over 100 crystals, our DFT code's and VASP's mean charges of an element differed by 0.01 e in the median, and by about 0.3 e at most, in perchlorates, where our DFT code's match a calculation with all the electrons."}, "notes": ["A Bader charge is not an oxidation state: in a salt it's usually smaller, and in an alloy it also counts how the atoms share the space.", "Our own script averages the atoms' charges, and gives any maximum of the density on a bond between two like atoms of a non-metal or metalloid to those atoms.", "Electrons between the atoms, as in an electride, count as an atom's unless the density has a maximum there.", "The values leave out spin–orbit coupling."], "values": {"mean_charges_e": {"Y": 1.54, "Ru": -1.33, "Sn": -0.87}, "mean_basin_volumes_Å3": {"Y": 18.3, "Ru": 23.1, "Sn": 32.8}}, "structure": {"cell": {"a": 6.311, "b": 12.718, "c": 6.239}, "sites": [["Y", "8j", 0.2128, 0.1586, 0], ["Ru", "4a", 0, 0, 0.25], ["Sn", "8j", 0.1926, 0.4139, 0]], "relaxed_in": "r²SCAN", "starting_structure": "a calculated one from the Alexandria database"}, "ground_state": {"method": "r²SCAN", "program": "our DFT code", "energy_above_hull_meV_per_atom": 104, "magnetic_order": "none"}, "notes_on_the_results": {"notes": ["The remaining notes are on the crystal's structure and ground state.", "Another structure of this formula, one from Alexandria in space group C2/m, lies 89 meV per atom below the crystal."]}, "run_times": {"this_property": ["Our DFT code, r²SCAN single point with Bader charges (10 atoms, 360 k-points): 58 s on 4 vCPUs (Intel Xeon)."]}}